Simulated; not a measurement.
{"formula": "Sn5S6", "space_group": "C2/m", "property": "Raman spectrum", "method": {"name": "harmonic modes at Γ, from force constants by displacements in r²SCAN+rVV10", "program": "The DFT code, with our own scripts for the modes and their symmetries", "known_error": "In our tests on 8 metals, half of 23 measured Raman lines were met within 2.1%, but three were 13 to 15% off."}, "notes": ["Only a few kinds of bond are examined in naming a mode's motion, so it may also stretch others.", "The lines' areas aren't calculated.", "The k-points can move a metal's low modes far: in our tests a denser mesh raised one by half in one metal, and made a large imaginary one real in another.", "The values leave out spin–orbit coupling."], "caution": "Some of these results are doubtful; see the notes after them.", "structure": {"cell": {"a": 6.912, "b": 11.819, "c": 6.898, "beta": 108.46}, "sites": [["Sn", "2a", 0, 0, 0], ["Sn", "4g", 0, 0.3348, 0], ["Sn", "4h", 0, 0.164, 0.5], ["S", "4i", 0.2309, 0, 0.7343], ["S", "8j", 0.2372, 0.1715, 0.2404]], "relaxed_in": "r²SCAN+rVV10", "starting_structure": "a calculated one from the Alexandria database"}, "values": {"lines_allowed_by_symmetry": 15, "strongest_line_cm-1": null, "strongest_line_percent_of_area": null, "strongest_line_efficiency_1e-9_per_cm_per_sr": null, "total_efficiency_1e-9_per_cm_per_sr": null, "lines": [{"frequency_cm-1": 68, "symmetry": "Bg", "kinetic_energy_and_motion": "Sn 98%"}, {"frequency_cm-1": 77, "symmetry": "Bg", "kinetic_energy_and_motion": "Sn 99%"}, {"frequency_cm-1": 80, "symmetry": "Bg", "kinetic_energy_and_motion": "Sn 96%"}, {"frequency_cm-1": 82, "symmetry": "Ag", "kinetic_energy_and_motion": "Sn 96%"}, {"frequency_cm-1": 98, "symmetry": "Bg", "kinetic_energy_and_motion": "S 56%, Sn 44%"}, {"frequency_cm-1": 113, "symmetry": "Ag", "kinetic_energy_and_motion": "Sn 64%, S 36%"}, {"frequency_cm-1": 135, "symmetry": "Bg", "kinetic_energy_and_motion": "S 79%, Sn 21%; stretches Sn–S"}, {"frequency_cm-1": 144, "symmetry": "Ag", "kinetic_energy_and_motion": "S 82%, Sn 18%; stretches Sn–S"}, {"frequency_cm-1": 155, "symmetry": "Bg", "kinetic_energy_and_motion": "S 63%, Sn 37%; stretches Sn–S"}, {"frequency_cm-1": 170, "symmetry": "Ag", "kinetic_energy_and_motion": "S 83%, Sn 17%"}, {"frequency_cm-1": 185, "symmetry": "Ag", "kinetic_energy_and_motion": "S 99%; stretches Sn–S"}, {"frequency_cm-1": 187, "symmetry": "Bg", "kinetic_energy_and_motion": "S 96%; stretches Sn–S"}, {"frequency_cm-1": 205, "symmetry": "Ag", "kinetic_energy_and_motion": "S 96%; stretches Sn–S"}, {"frequency_cm-1": 212, "symmetry": "Bg", "kinetic_energy_and_motion": "S 100%; stretches Sn–S"}, {"frequency_cm-1": 219, "symmetry": "Ag", "kinetic_energy_and_motion": "S 99%; stretches Sn–S"}], "optical_modes_by_where_symmetry_allows_them": {"Raman": "7Ag + 8Bg", "infrared": "6Au + 9Bu"}}, "ground_state": {"method": "r²SCAN+rVV10", "program": "dft", "energy_above_hull_meV_per_atom": 91, "magnetic_order": "none"}, "notes_on_the_results": {"notes": ["In r²SCAN+rVV10 the crystal has no gap, so any laser would be in resonance.", "A separate calculation of its harmonic spectrum, by frozen waves, found no imaginary mode at its own wavevectors.", "The remaining notes are on the crystal's structure and ground state.", "Started from a learned potential's guess instead, DFT relaxes the crystal into another form, with space group C2/m and 25.90 Å³ per atom, which is 16 meV per atom lower, and which the energy above the hull doesn't count."]}, "run_times": {"this_property": ["r²SCAN+rVV10 finite-difference Γ-point phonons with their ground state (11 atoms, 360 k-points): 18 min on 16 vCPUs (Intel Xeon)."]}}